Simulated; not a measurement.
{"formula": "La3Al2MoO9", "space_group": "P-3m1", "property": "lattice thermal conductivity", "of": {"temperature_K": 300}, "method": {"name": "harmonic phonons by finite displacements in r²SCAN+U", "program": "Our DFT code for the forces and phonopy 4.13 for the interpolation, with our own scripts for the force constants and sums", "known_error": "In our tests of r²SCAN, 11 of 136 crystals with a measured structure had an imaginary mode, and in 7 crystals whose lowest mode was at 20i to 73i cm⁻¹, VASP's lay within 9 cm⁻¹ of it."}, "notes": ["Its magnetic state has less symmetry than its space group, as has any distortion that comes with it, which can split modes, and where it makes two kinds of one named point, the softer is listed.", "The remaining notes are on the crystal's structure and ground state.", "The gap in r²SCAN+U may be too narrow, but a U on Mo or W can also open a gap in a crystal that is really a metal.", "r²SCAN+U can choose the wrong magnetic order, or give one to a crystal that really has none."], "caution": "Some of these results are doubtful; see the notes after them.", "structure": {"cell": {"a": 5.455, "c": 6.795}, "sites": [["La", "1a", 0, 0, 0], ["La", "2d", "1/3", "2/3", 0.3219], ["Al", "2d", "1/3", "2/3", 0.8408], ["Mo", "1b", 0, 0, 0.5], ["O", "3e", 0.5, 0, 0], ["O", "6i", 0.1729, 0.8271, 0.683]], "relaxed_in": "r²SCAN+U (U = 2.7 eV on Mo)", "starting_structure": "a calculated one from the Alexandria database"}, "values": {"conductivity_W_per_m_K": null}, "ground_state": {"method": "r²SCAN+U", "program": "our DFT code", "energy_above_hull_meV_per_atom": 73, "magnetic_order": "antiferromagnetic"}, "notes_on_the_results": {"notes": ["No conductivity was calculated, since the Boltzmann equation needs every phonon to be real.", "There are imaginary modes at 6 of the 6 wavevectors that were calculated. The lowest calculated mode is 197i cm⁻¹ at A. It has 100% of its kinetic energy on O, and moves the atoms mostly perpendicular to c. O moves furthest. So the crystal would distort at 0 K, unless zero-point motion prevents it. Heat can make such a structure stable, which harmonic phonons can't show.", "The remaining notes are on the crystal's structure and ground state.", "A non-collinear magnetic order, of which none was calculated, is likely to be lower."]}, "run_times": {"this_property": ["Our DFT code, r²SCAN+U single point, 130 runs (spin-polarised): from 17 s (30 atoms, 72 k-points) to 2.1 min (60 atoms, 36 k-points) on 16 vCPUs, summing to 99 min.", "Our DFT code, PBEsol+U single point (30 atoms, 36 k-points, spin-polarised): 12 s on 4 vCPUs (AMD EPYC).", "Our DFT code, PBEsol+U single point (30 atoms, 135 k-points, spin-polarised): 15 s on 16 vCPUs (AMD EPYC).", "Our DFT code, PBEsol+U relaxation (30 atoms, 36 k-points, spin-polarised, 5 steps): 12 s on 16 vCPUs (AMD EPYC).", "Our DFT code, PBEsol+U single point with band energies, 2 runs (30 atoms, 135 k-points, spin-polarised): 29 s (bands at 27 k-points) and 37 s (bands at 90 k-points) on 16 vCPUs.", "Our DFT code, PBEsol+U DFPT permittivity and Born charges with their ground state (30 atoms, 45 k-points, further k-points of its own for the field's response, spin-polarised): 47 s on 16 vCPUs (AMD EPYC).", "phonopy, phonon spectrum and thermal properties from given force constants (15 atoms): 6 s on 4 vCPUs (AMD EPYC).", "phonopy, phonon density of states from given force constants (15 atoms): 4 s on 4 vCPUs (AMD EPYC).", "Together these used 27 vCPU-hours."]}}